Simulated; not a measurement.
{"formula": "HfZrP2S2", "space_group": "Imm2", "property": "orbital make-up of the electronic states", "method": {"name": "r²SCAN, with Löwdin's projections of the states", "program": "our DFT code", "known_error": "In our tests on 61 crystals, our DFT code and VASP agreed within 0.05 eV on a centre and 1 point on a share nine times in ten, but another choice of orbitals often changes a share by 10 to 60% of itself, and typically moves a centre by 0.1 eV, or by 0.3 for an early metal's d and 0.7 for a metal's p."}, "notes": ["Our DFT code projects the states on free atoms' orbitals, made orthogonal by Löwdin's method, and our own script averages over energy, so counts and shares are approximate.", "A shell's centre is the mean energy of the middle 80% of its filled states, over all its element's atoms, and its marks are the means around their 10% and 90% points. Its count includes its share of the bonds, so a formally empty shell has one too.", "Energies are from the Fermi level, and states are counted down to −17 eV. A shell may have gaps between its marks, so its centre is a mean and needn't be a level. Weight in a distant band can pull a mark far out, and the centre too.", "Densities of states are of both spins, and are converged to about 5%, except beside narrow peaks and in dips. Those at the Fermi level are averaged over about 0.1 eV, so beside a steep edge they take in its tail.", "The rest of the states lies in shells that aren't named, such as most elements' outer s, or in no orbital, as between the atoms. Most metals' empty p shells aren't projected on, so their neighbours' counts and shares take in part of that weight.", "These states are calculated without spin–orbit coupling, which would split Hf 5d."], "values": {"filled_shells": {"Hf 5d": {"electrons_per_atom": 2.8, "centre_eV": null, "lower_mark_eV": null, "upper_mark_eV": -1.0}, "Zr 4d": {"electrons_per_atom": 2.8, "centre_eV": null, "lower_mark_eV": null, "upper_mark_eV": -0.9}, "P 3p": {"electrons_per_atom": 3.6, "centre_eV": -3.07, "lower_mark_eV": null, "upper_mark_eV": -0.9}, "S 3p": {"electrons_per_atom": 4.6, "centre_eV": -3.41, "lower_mark_eV": -5.5, "upper_mark_eV": -1.4}}, "states_at_the_fermi_level_per_eV_per_atom": 0.16, "mean_states_per_eV_per_atom_in_ranges_from_the_fermi_level": {"−1.5 to 0 eV": 0.46, "−0.3 to 0 eV": 0.16, "0 to 0.3 eV": 0.13, "0 to 1.5 eV": 0.11}, "shares_at_the_fermi_level_percent": {"Zr 4d": 30, "Hf 5d": 27, "P 3p": 27, "S 3p": 11, "the rest": 5}, "states_at_the_fermi_level_per_eV_per_atom_of_its_element": {"Hf 5d": 0.26, "Zr 4d": 0.29, "P 3p": 0.13, "S 3p": 0.052}}, "structure": {"cell": {"a": 3.561, "b": 4.896, "c": 12.327}, "sites": [["Hf", "2a", 0, 0, 0], ["Zr", "2a", 0, 0, 0.2673], ["P", "4d", 0, 0.2277, 0.6329], ["S", "2b", 0, 0.5, 0.3487], ["S", "2b", 0, 0.5, 0.9221]], "relaxed_in": "r²SCAN", "starting_structure": "a calculated one from the Open Quantum Materials Database"}, "ground_state": {"method": "r²SCAN", "program": "our DFT code", "energy_above_hull_meV_per_atom": 0, "magnetic_order": "none"}, "notes_on_the_results": {"notes": ["Part of Hf 5d lies far down, among the s bands, which pull its lower mark down to −10.7 eV, and can pull its centre too, which comes out at −3.62 eV, so neither is given as a value.", "Part of Zr 4d lies far down, among the s bands, which pull its lower mark down to −9.4 eV, and can pull its centre too, which comes out at −3.20 eV, so neither is given as a value.", "Part of P 3p lies far down, among the s bands, which pull its lower mark down to −7.5 eV, so that isn't given as a value.", "Within 1.5 eV of the Fermi level the density of states, per eV and atom and averaged over about 0.1 eV, is highest (0.85) at −1.30 eV. Within 1.5 eV of the Fermi level it is lowest (0.091) at +0.85 eV."]}, "run_times": {"this_property": ["Our DFT code, r²SCAN single point with density of states (6 atoms, 10×10×10 k-mesh, 19×19×19 k-mesh for the density of states): 42 s on 16 vCPUs (AMD EPYC)."]}}